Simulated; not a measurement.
{"formula": "Mn2PaO6", "space_group": "I4/mmm", "property": "orbital make-up of the electronic states", "method": {"name": "r²SCAN+U (U = 1.7 eV on Mn), with Löwdin's projections of the states", "program": "our DFT code", "known_error": "In our tests on eleven compounds of Cr to Ni, VASP's U, which acts on other orbitals than our DFT code's, gave the d states 1 to 9 points more of the valence edge, in one made the lowest empty state another band's, and moved the d states' centre up by up to 0.4 eV and the anion's p down by up to 0.6 in the five where those were compared, while another choice of orbitals often changes a share by 10 to 60% of itself."}, "notes": ["Our DFT code projects the states on free atoms' orbitals, made orthogonal by Löwdin's method, and our own script averages over energy, so counts and shares are approximate.", "A shell's centre is the mean energy of the middle 80% of its filled states, over all its element's atoms, and its marks are the means around their 10% and 90% points. Its count includes its share of the bonds, so a formally empty shell has one too.", "What a shell has below the lowest energy that is counted, as in the 2s bands of N, O and F, is left out, so its count can be short.", "Energies are from the Fermi level, and states are counted down to −12 eV. A shell may have gaps between its marks, so its centre is a mean and needn't be a level. Weight in a distant band can pull a mark far out, and the centre too.", "The U lowers the filled states of the shell that it acts on and raises the empty ones, so these figures depend on its size.", "In reality the 5f states of Pa are much changed by spin–orbit coupling and by correlation, which are left out, so their figures are only a rough guide.", "Densities of states are of both spins, and are converged to about 5%, except beside narrow peaks and in dips. Those at the Fermi level are averaged over about 0.1 eV, so beside a steep edge they take in its tail.", "The rest of the states lies in shells that aren't named, such as most elements' outer s, or in no orbital, as between the atoms. Most metals' empty p shells aren't projected on, so their neighbours' counts and shares take in part of that weight.", "The d shell of Pa is wide enough to take in part of the neighbours' states, so its weight in the filled states and at the Fermi level can be too high.", "The remaining notes are on the crystal's structure and ground state.", "Few compounds of Pa have been made, so a missing competing phase is likelier than usual.", "r²SCAN+U can choose the wrong magnetic order, or give one to a crystal that really has none."], "caution": "The crystal's structure or ground state is in some doubt; see the notes after the results.", "values": {"filled_shells": {"Mn 3d": {"electrons_per_atom": 4.9, "centre_eV": -4.22, "lower_mark_eV": -6.4, "upper_mark_eV": -1.3}, "Pa 6d": {"electrons_per_atom": 1.4, "centre_eV": -3.8, "lower_mark_eV": -5.9, "upper_mark_eV": -1.9}, "Pa 5f": {"electrons_per_atom": 1.4, "centre_eV": -2.22, "lower_mark_eV": -4.4, "upper_mark_eV": -1.0}, "O 2p": {"electrons_per_atom": 4.8, "centre_eV": -3.17, "lower_mark_eV": -6.1, "upper_mark_eV": -0.9}}, "states_at_the_fermi_level_per_eV_per_atom": 0.15, "mean_states_per_eV_per_atom_in_ranges_from_the_fermi_level": {"−1.5 to 0 eV": 0.61, "−0.3 to 0 eV": 0.2, "0 to 0.3 eV": 0.073, "0 to 1.5 eV": 0.073}, "shares_at_the_fermi_level_percent": {"O 2p": 65, "Mn 3d": 30, "Pa 5f": 1, "the rest": 4}, "states_at_the_fermi_level_per_eV_per_atom_of_its_element": {"Mn 3d": 0.2, "Pa 6d": 0.006, "Pa 5f": 0.009, "O 2p": 0.14}}, "structure": {"cell": {"a": 3.974, "c": 12.202}, "sites": [["Mn", "4d", 0, 0.5, 0.25], ["Pa", "2a", 0, 0, 0], ["O", "4e", 0, 0, 0.2418], ["O", "8g", 0, 0.5, 0.0983]], "relaxed_in": "r²SCAN+U (U = 1.7 eV on Mn)", "starting_structure": "a calculated one from the Alexandria database"}, "ground_state": {"method": "r²SCAN+U", "program": "our DFT code", "energy_above_hull_meV_per_atom": 107, "magnetic_order": "antiferromagnetic"}, "notes_on_the_results": {"notes": ["Within 1.5 eV of the Fermi level the density of states, per eV and atom and averaged over about 0.1 eV, is highest (1.01) at −1.40 eV. Within 1.5 eV of the Fermi level it is lowest (0.051) at +0.80 eV.", "The remaining notes are on the crystal's structure and ground state.", "The Mn ions lie on a symmetry axis and, by a rough count from the net moment, may have their d level partly filled, and no run started from a Jahn–Teller distortion that alternates from ion to ion. So r²SCAN+U could have missed a gap that needs such a distortion, or an order of the orbitals or charges.", "The electrons with a U may settle in several states, and this is the lowest that a search found in this cell.", "The crystal comes out as a metal with its U, which suits insulators: a U favours moments, and an order of charges or orbitals that would open a gap can be missed."]}, "run_times": {"this_property": ["Our DFT code, r²SCAN+U single point with density of states (9 atoms, 9×9×9 k-mesh, 17×17×17 k-mesh for the density of states, spin-polarised): 73 s on 16 vCPUs (Intel Xeon)."]}}